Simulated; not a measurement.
{"material": "amorphous SiO₂/largely crystalline HfO₂ with an oxide layer of B", "family": "dipole layers between amorphous silica and largely crystalline hafnia", "design": {"dopant": "B", "codopant": null, "share": 50}, "added_cations_1e14_per_cm2": {"B": 7.26}, "method": "Learned potentials made this structure. NEP89 quenched the two films, and PET-MAD relaxed them, and then, with every mass set to 25 u, melted the middle of the stack at 5000 K, held it at 3200 K for 4.5 ps, cooled it to 1400 K in 9 ps and then to 100 K, and relaxed it. r²SCAN at 500 eV (PAW, Γ point, dipole correction) then relaxed it for up to 12 steps, towards 0.12 eV/Å. Atoms tagged 0 stayed where the potentials put them, and those tagged 2 moved as one body. A threshold shift is the vacuum step of a blank, which is the same stack with a layer of HfO₂, less this stack's.", "check_against_measurements": "This method missed its check: for six elements, differences between mean shifts were 0.32 V off, where 0.25 was allowed and predicting no change gives 0.44. That supports a large change's direction, and not its size. The other quantities are unchecked. No measured shift was compared for B.", "limits": "There is no silicon channel, gate metal or fixed charge, and the layer was put at the interface by hand. The potentials have no explicit long-range electrostatics. PET-MAD's energies favour large dipoles more than r²SCAN's do, so it probably exaggerates differences between layers. The slab's free faces can set its gap.", "note": "This is one small glass. Its step scatters by about 0.8 V from glass to glass, so only the mean of many is a prediction. A state's shares are as the DFT code divides it among the atoms, and another division would give other shares.", "caution": "Some of these results are doubtful; see the notes after them.", "zero_of_the_shifts": "The blank only adds HfO₂ to HfO₂, which should shift nothing, yet its vacuum step lies 0.26 ± 0.05 V from that of the stack with no layer, for an unknown cause. So the zero of these shifts is unsure by about that much, and those from the blank were mostly more negative than the measured ones. This layer's mean shift is negative from the blank and positive from the stack with no layer, so the calculation doesn't show which way it moves a threshold.", "threshold_shift_of_all_cells_V": {"mean": -0.07, "standard_error": 0.08, "cells": 127, "mean_from_the_stack_with_no_layer": 0.189}, "r2SCAN": {"vacuum_step_hafnia_less_silica_eV": -1.099, "slab_gap_eV": 4.165, "highest_filled_state_shares": {"O": 0.94, "Si": 0.0, "Hf": 0.04, "B": 0.02}, "lowest_empty_state_shares": {"O": 0.41, "Si": 0.0, "Hf": 0.58, "B": 0.0}, "threshold_shift_V": -0.329, "largest_force_left_eV_per_angstrom": 0.068, "dopants": {"B": {"effective_coordination_number": 2.99, "oxygen_bond_angstrom": 1.371, "share_of_its_oxygens_on_Si": 0.16, "share_of_its_oxygens_on_Hf": 0.58}}, "Si_O_Si_bridges": 46, "oxygens_on_one_Si": 4, "O_O_bonds": 0}, "structure_from_the_learned_potentials": {"cell_angstrom": [10.5, 10.5, 29.0], "elements": "O Si Si Si O O O Si O O O Si Si O Si O Si Si Si O Si O O Si O O O Si Si O O O O O Si O O Si O O Si O O O O Si O O Si O O O O Si O Si O O O Si Si O O Si O O O O O O O O O O O O O O O Hf O O O Hf O O O Hf O O Hf O Hf O O O O Hf O O O Hf O O Hf O O Hf Hf Hf O O O Hf O Hf O O O O O Hf Hf Hf Hf O O O Hf Hf O O Hf O O O Hf Hf Hf O Hf O O O B O O O B O B B O O B O O O B O B O O B", "tags": "00111100000110111001000110100110001110100111110011010100111110001101111012212111111212121221211121122221122121122121221212122111122212221121222111111111111111111111", "positions_angstrom": [[3.377, 3.662, 6.098], [4.443, 4.417, 7.082], [7.284, 6.634, 9.243], [3.41, 2.466, 11.593], [8.852, 5.94, 12.932], [2.043, 7.748, 12.454], [4.053, 10.207, 8.547], [3.452, 9.07, 7.544], [10.32, 10.194, 5.912], [0.429, 7.787, 7.195], [9.6, 4.135, 7.41], [5.606, 9.103, 12.008], [4.793, 0.384, 9.809], [0.727, 4.237, 5.455], [4.956, 4.598, 12.458], [4.146, 1.764, 10.308], [0.688, 8.632, 12.877], [1.226, 7.245, 8.544], [0.24, 4.218, 8.528], [3.778, 5.641, 12.939], [5.361, 7.169, 7.027], [0.87, 9.965, 8.367], [9.397, 2.346, 5.421], [9.629, 8.376, 10.346], [0.272, 1.438, 10.283], [4.699, 8.564, 6.64], [8.304, 1.509, 10.853], [9.644, 3.925, 5.823], [10.428, 0.563, 9.042], [0.868, 10.194, 12.584], [9.168, 9.971, 9.731], [4.219, 6.012, 6.96], [7.773, 5.666, 8.054], [6.551, 6.678, 6.035], [0.944, 1.253, 13.045], [5.083, 4.694, 10.834], [10.123, 3.755, 9.928], [0.819, 9.331, 6.867], [4.482, 3.068, 12.689], [2.749, 7.837, 8.382], [1.814, 3.294, 6.301], [8.483, 7.685, 9.481], [2.417, 1.62, 12.485], [4.54, 8.508, 15.221], [6.45, 4.943, 12.998], [3.364, 6.894, 11.946], [6.019, 4.172, 6.69], [0.948, 5.666, 8.64], [7.661, 0.147, 10.393], [6.395, 0.468, 9.421], [9.992, 1.498, 7.789], [9.845, 8.314, 11.938], [1.41, 1.772, 5.891], [3.674, 4.698, 10.036], [2.364, 9.515, 6.416], [7.235, 5.285, 6.545], [4.814, 7.687, 11.901], [2.656, 3.7, 10.822], [0.574, 7.924, 9.847], [9.584, 2.62, 11.065], [7.795, 5.114, 12.01], [4.112, 3.984, 8.607], [5.928, 7.349, 8.555], [10.37, 1.303, 6.207], [7.279, 5.957, 10.708], [10.334, 2.307, 12.504], [1.483, 3.366, 7.899], [7.115, 9.411, 11.328], [4.611, 10.024, 11.155], [8.44, 3.721, 11.672], [3.091, 6.209, 10.446], [8.346, 4.826, 5.428], [8.639, 0.975, 19.971], [3.388, 5.295, 21.761], [10.387, 0.044, 21.758], [0.12, 7.752, 16.844], [6.887, 7.823, 21.571], [5.184, 6.283, 20.024], [2.026, 7.506, 15.6], [3.197, 9.442, 19.764], [9.38, 9.242, 18.889], [1.274, 9.076, 19.621], [1.334, 3.754, 16.187], [10.388, 3.821, 23.147], [5.959, 5.216, 15.74], [8.636, 2.528, 23.518], [2.911, 1.669, 17.456], [1.638, 1.158, 22.041], [4.828, 0.828, 19.84], [5.137, 7.78, 23.526], [3.388, 3.82, 23.144], [8.218, 5.187, 15.088], [5.139, 1.157, 22.041], [5.538, 6.931, 17.368], [1.399, 6.239, 19.961], [3.512, 7.728, 18.892], [3.386, 2.569, 21.558], [10.466, 0.33, 19.264], [4.502, 4.003, 18.864], [1.641, 4.968, 23.578], [3.388, 0.042, 21.755], [8.638, 6.413, 22.058], [1.637, 2.527, 23.512], [8.869, 2.68, 16.219], [1.014, 5.647, 16.408], [8.638, 10.224, 23.575], [10.388, 5.297, 21.765], [6.9, 0.455, 19.094], [10.387, 9.077, 23.154], [0.37, 2.141, 16.382], [1.891, 0.97, 19.937], [5.138, 2.526, 23.513], [10.38, 2.573, 21.56], [6.733, 7.221, 19.269], [5.138, 4.967, 23.576], [10.38, 7.575, 19.037], [10.379, 7.824, 21.572], [8.635, 7.781, 23.533], [10.242, 2.525, 18.439], [6.886, 2.571, 21.558], [8.663, 4.068, 19.892], [8.637, 1.16, 22.044], [8.104, 3.559, 18.143], [5.14, 6.409, 22.054], [6.889, 3.82, 23.146], [8.663, 6.813, 19.857], [6.688, 2.331, 18.37], [6.914, 3.189, 14.97], [3.657, 7.802, 16.837], [3.388, 9.076, 23.15], [6.89, 5.296, 21.763], [1.639, 10.223, 23.572], [0.132, 4.249, 19.732], [5.137, 10.222, 23.573], [1.635, 7.781, 23.525], [8.64, 4.969, 23.579], [3.358, 5.573, 19.253], [3.52, 2.406, 19.263], [6.888, 9.075, 23.152], [2.084, 3.822, 19.549], [1.638, 6.41, 22.055], [6.889, 0.042, 21.758], [3.385, 7.82, 21.57], [10.362, 5.42, 18.071], [5.654, 9.14, 14.826], [7.77, 0.17, 17.332], [3.14, 9.798, 17.62], [7.612, 0.957, 15.092], [7.007, 4.563, 15.096], [5.846, 9.522, 13.527], [7.818, 2.27, 15.387], [6.209, 5.819, 16.931], [6.162, 9.063, 19.124], [0.97, 0.336, 17.354], [7.364, 0.004, 16.062], [0.231, 8.538, 14.462], [6.618, 9.401, 15.764], [7.188, 5.421, 17.828], [9.205, 5.631, 14.226], [2.88, 5.885, 17.308], [0.745, 8.046, 15.63], [0.805, 1.316, 14.654], [10.447, 5.77, 14.719], [2.369, 0.433, 17.431]]}, "structure_after_r2SCAN": {"cell_angstrom": [10.5, 10.5, 29.0], "elements": "O Si Si Si O O O Si O O O Si Si O Si O Si Si Si O Si O O Si O O O Si Si O O O O O Si O O Si O O Si O O O O Si O O Si O O O O Si O Si O O O Si Si O O Si O O O O O O O O O O O O O O O Hf O O O Hf O O O Hf O O Hf O Hf O O O O Hf O O O Hf O O Hf O O Hf Hf Hf O O O Hf O Hf O O O O O Hf Hf Hf Hf O O O Hf Hf O O Hf O O O Hf Hf Hf O Hf O O O B O O O B O B B O O B O O O B O B O O B", "tags": "00111100000110111001000110100110001110100111110011010100111110001101111012212111111212121221211121122221122121122121221212122111122212221121222111111111111111111111", "positions_angstrom": [[3.377, 3.662, 6.098], [4.443, 4.417, 7.082], [7.28, 6.631, 9.234], [3.448, 2.425, 11.547], [8.874, 5.92, 12.847], [2.092, 7.669, 12.368], [4.053, 10.207, 8.547], [3.452, 9.07, 7.544], [10.32, 10.194, 5.912], [0.429, 7.787, 7.195], [9.6, 4.135, 7.41], [5.648, 9.087, 11.945], [4.838, 0.387, 9.772], [0.727, 4.237, 5.455], [4.997, 4.528, 12.452], [4.238, 1.787, 10.264], [0.725, 8.522, 12.78], [1.226, 7.245, 8.544], [0.24, 4.218, 8.528], [3.858, 5.621, 12.911], [5.361, 7.169, 7.027], [0.87, 9.965, 8.367], [9.397, 2.346, 5.421], [9.623, 8.352, 10.336], [0.306, 1.433, 10.27], [4.699, 8.564, 6.64], [8.323, 1.488, 10.811], [9.644, 3.925, 5.823], [10.428, 0.563, 9.042], [0.888, 10.057, 12.347], [9.188, 9.957, 9.712], [4.219, 6.012, 6.96], [7.773, 5.666, 8.054], [6.551, 6.678, 6.035], [0.995, 1.088, 12.879], [5.112, 4.611, 10.829], [10.147, 3.735, 9.926], [0.819, 9.331, 6.867], [4.47, 3.018, 12.695], [2.749, 7.837, 8.382], [1.814, 3.294, 6.301], [8.48, 7.68, 9.459], [2.458, 1.487, 12.333], [4.899, 8.101, 15.025], [6.508, 4.827, 12.954], [3.434, 6.853, 11.898], [6.019, 4.172, 6.69], [0.948, 5.666, 8.64], [7.685, 0.128, 10.345], [6.432, 0.442, 9.359], [9.992, 1.498, 7.789], [9.824, 8.212, 11.922], [1.41, 1.772, 5.891], [3.701, 4.659, 10.036], [2.364, 9.515, 6.416], [7.235, 5.285, 6.545], [4.866, 7.671, 11.823], [2.676, 3.666, 10.814], [0.574, 7.925, 9.84], [9.62, 2.58, 11.054], [7.822, 5.066, 11.955], [4.112, 3.984, 8.607], [5.928, 7.349, 8.555], [10.37, 1.303, 6.207], [7.278, 5.921, 10.679], [10.363, 2.196, 12.493], [1.483, 3.366, 7.899], [7.153, 9.376, 11.254], [4.662, 10.038, 11.126], [8.495, 3.678, 11.665], [3.155, 6.173, 10.406], [8.346, 4.826, 5.428], [8.895, 0.564, 19.664], [3.647, 4.822, 21.446], [10.646, -0.429, 21.443], [0.339, 7.394, 16.665], [7.145, 7.35, 21.256], [5.435, 5.808, 19.713], [2.222, 7.284, 15.377], [3.448, 9.032, 19.463], [9.583, 8.781, 18.712], [1.528, 8.634, 19.342], [1.589, 3.463, 15.787], [10.646, 3.348, 22.832], [6.192, 4.607, 15.568], [8.895, 2.055, 23.203], [2.954, 1.296, 17.119], [1.896, 0.685, 21.725], [5.063, 0.362, 19.51], [5.395, 7.307, 23.211], [3.647, 3.347, 22.828], [8.437, 4.846, 14.899], [5.398, 0.684, 21.726], [5.757, 6.418, 17.101], [1.663, 5.794, 19.651], [3.791, 7.323, 18.592], [3.645, 2.096, 21.242], [10.702, -0.138, 18.967], [4.714, 3.558, 18.445], [1.9, 4.495, 23.262], [3.646, -0.431, 21.44], [8.896, 5.94, 21.743], [1.895, 2.054, 23.196], [9.196, 2.33, 15.967], [1.226, 5.32, 16.102], [8.896, 9.751, 23.259], [10.647, 4.824, 21.45], [7.192, -0.003, 18.775], [10.645, 8.604, 22.838], [0.738, 1.821, 16.207], [2.159, 0.513, 19.615], [5.396, 2.053, 23.198], [10.639, 2.1, 21.244], [6.995, 6.749, 18.972], [5.397, 4.494, 23.261], [10.627, 7.138, 18.8], [10.637, 7.351, 21.257], [8.893, 7.308, 23.218], [10.536, 2.098, 18.192], [7.145, 2.098, 21.243], [8.932, 3.598, 19.608], [8.896, 0.688, 21.728], [8.35, 3.083, 17.873], [5.398, 5.936, 21.739], [7.148, 3.347, 22.831], [8.92, 6.317, 19.575], [6.91, 1.862, 18.07], [7.315, 2.771, 14.57], [3.906, 7.406, 16.563], [3.646, 8.603, 22.835], [7.148, 4.823, 21.448], [1.897, 9.75, 23.256], [0.389, 3.822, 19.432], [5.395, 9.75, 23.257], [1.893, 7.308, 23.21], [8.898, 4.496, 23.263], [3.617, 5.142, 18.91], [3.758, 1.968, 18.932], [7.146, 8.602, 22.837], [2.357, 3.383, 19.283], [1.896, 5.937, 21.74], [7.147, -0.43, 21.443], [3.644, 7.348, 21.254], [10.615, 4.983, 17.762], [5.925, 8.888, 14.668], [8.202, -0.185, 17.054], [3.385, 9.434, 17.332], [8.063, 0.56, 14.79], [7.278, 4.122, 14.854], [5.913, 9.52, 13.453], [8.223, 1.891, 15.064], [6.43, 5.296, 16.712], [6.477, 8.604, 18.755], [1.15, -0.166, 17.06], [7.783, -0.354, 15.784], [0.376, 8.404, 14.38], [6.963, 9.072, 15.54], [7.433, 4.948, 17.604], [9.342, 5.454, 14.055], [3.101, 5.509, 16.984], [0.936, 7.798, 15.472], [0.962, 0.977, 14.479], [10.615, 5.602, 14.458], [2.529, -0.005, 17.131]]}, "notes_on_the_results": {"known_limit": "The melt's height was fixed by an assumed volume for each oxide, mostly near its crystal's, so the added thickness largely repeats that input, and says little about which volumes suit a glass. Also, the blank's own HfO₂ opens about two Si–O–Si bridges a cell, and leaves about four more oxygens on one Si, so a gain in bridges against the blank needn't mean that a layer makes any. "}, "run_times": ["melt and quench of 2 cells with the learned potential PET-MAD, 64 runs (164 atoms): 2,351 to 4,803 s each on 4 vCPUs (AMD EPYC, Intel Xeon).", "r²SCAN relaxation, 128 runs (164 atoms): 96 to 655 s each on 16 vCPUs (AMD EPYC, Intel Xeon).", "HSE06 single point, 4 runs (164 atoms): 414 to 902 s each on 16 vCPUs (AMD EPYC, Intel Xeon)."]}